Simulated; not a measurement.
{"formula": "LiTlNd2Mo4O16", "space_group": "C2/c", "property": "point defect", "of": {"defect": "Mg on Nd's site"}, "method": {"name": "r²SCAN supercell at one k-point, searched from several starting structures in PBEsol, corrected for its size, and set against HSE06's band edges", "program": "VASP 6.6.1, with our DFT code for the band edges and the permittivity, and pydefect 0.10.1 for the correction", "known_error": "Twenty-four acceptors' levels were 0.26 eV from measured ones on average, and mostly too deep, and localised holes were up to 0.8 eV too deep; formation energies were 0.5 eV off for Schottky and Frenkel pairs, nearly all in halides, and a like calculation of neutral oxygen vacancies was 0.8 eV off."}, "notes": ["Charges from +1 to −1 were calculated, in a supercell of 144 atoms whose images lie 10.3 Å apart. There, at one mean-value k-point, away from Γ, VASP relaxed ten defect structures with PBEsol, and then, with r²SCAN, the best at each charge that the defect held. A relaxation stops, often at its first step in the second functional, once it is predicted to gain under 4 meV more in the first or 8 meV in the second, and that gain is counted. One that runs out of steps may have up to 50 meV left. The size correction (after Kumagai and Oba) uses a static permittivity of 11.8 to 16.1 by axis.", "Only the nearest neighbours are listed, so longer bonds may be left out. In such a compound of Mo and Tl, HSE06's gap may be too wide as well as too narrow, and the levels' depths err with it. The edges' error also passes into the formation energies of charged states, and of those with a shallow or localised carrier.", "The remaining notes are on the crystal's structure and ground state.", "Nd is calculated as trivalent, with its 4f electrons held in the core, so their moment and levels are left out. Its PAW file is pslibrary's, regenerated with an added f projector that was set by agreement with VASP.", "The gap in r²SCAN is usually too narrow, but the 4f levels that are left out, above all Pr's and Tb's, can really lie inside a wide gap, and make the real one narrower still.", "The ground state's values with spin–orbit coupling are our DFT code's without it, plus the changes that VASP finds in r²SCAN, since our DFT code can't add it with our PAW files that hold 4f electrons in the core."], "caution": "Some of these results are doubtful; see the notes after them.", "structure": {"cell": {"a": 5.331, "b": 12.956, "c": 19.656, "beta": 93.43}, "sites": [["Li", "4e", 0, 0.1848, 0.25], ["Tl", "4e", 0, 0.4649, 0.25], ["Nd", "8f", -0.0001, 0.3536, 0.0337], ["Mo", "8f", 0.0127, 0.2474, 0.6495], ["Mo", "8f", 0.0168, 0.0621, 0.0929], ["O", "8f", 0.1024, 0.0936, 0.3298], ["O", "8f", 0.1263, 0.3635, 0.8296], ["O", "8f", 0.1509, 0.1658, 0.0431], ["O", "8f", 0.1704, 0.2611, 0.5694], ["O", "8f", 0.2222, 0.044, 0.6022], ["O", "8f", 0.231, 0.2119, 0.715], ["O", "8f", 0.235, 0.1561, 0.8651], ["O", "8f", 0.2452, 0.4802, 0.5401]], "relaxed_in": "r²SCAN", "starting_structure": "a calculated one from the Materials Project"}, "values": {"host_band_gap_eV": 3.81, "stable_charges": [0, -1], "further_charges_may_be_stable": true, "transition_levels": [{"charges": "0/-1", "above_valence_band_eV": 1.01, "below_conduction_band_eV": 2.8, "kind": "hole localised at the defect"}], "formation_energy_with_fermi_level_at_valence_band_top_eV": {"0": 1.77, "-1": 2.79}, "formation_energy_with_fermi_level_in_mid_gap_eV": 0.88, "growth_for_these_energies": {"favours_the_defect": "most", "chemical_potentials_from_elements_at_0_K_eV": {"Mg": -5.53, "Nd": -8.9}, "in_equilibrium_with": ["O₂ gas at 1000 K and 1 bar", "solid TlNdMo₂O₈ from the Materials Project", "solid MgMoO₄ from the Materials Project", "solid Tl₂Mo₄O₁₃ from the Materials Project", "solid Li₂Mg₂Mo₃O₁₂ (structure by analogy)"]}, "unpaired_electrons_outside_4f_shells": {"0": 1, "-1": 0}}, "ground_state": {"method": "r²SCAN", "program": "our DFT code", "energy_above_hull_meV_per_atom": 0, "magnetic_order_without_4f_moments": "none"}, "notes_on_the_results": {"notes": ["Aligned by the mean electrostatic potential, HSE06's valence-band top lies 0.39 eV below r²SCAN's, and its conduction-band bottom 0.38 eV above r²SCAN's, whose gap is 3.05 eV with the supercell's settings. These values leave out spin–orbit coupling, which hardly changes the ground state's gap. The 4f electrons of Nd are held in the core, so any band edge, level or trapping that they would bring is left out. Unless it is said below, a deep level stays put while those edges move, so its depth changes by that edge's shift.", "At the level (0/−1) the hole is localised on a single Tl (one with 4 O neighbours). Its energy is taken from the orbital that it empties, in the distorted cell with that orbital filled, since r²SCAN would spread it out, and moves with the valence-band top from r²SCAN to HSE06. In our tests holes that spread this far over their neighbours came out 0.2 to 0.3 eV too deep in a cell of the usual size. It isn't known whether the defect can turn positive, since no starting structure put a second hole into the first one's distortion.", "At a charge of −1, it has 5 O at 2.09 to 2.29 Å, where Nd had 8 O at 2.37 to 2.57 Å (of which 3 O are now 2.77 to 3.08 Å away), and lies 0.5 Å off the site. At a charge of 0 the defect has the localised hole. 48% of its orbital is on one Tl, with 6% on one O nearby. The Tl's 4 bonds to O, of 2.71 to 2.89 Å, change by between −0.30 and +0.39 Å. The Tl moves 0.55 Å relative to those neighbours.", "The following capture's numbers are only for information, and aren't settled, since the carrier is loosely trapped, and in GaN such a one's emission came out 0.8 eV too low. At a charge of 0 the defect can capture an electron from the conduction-band bottom, which frees 2.80 eV. The atoms then move, by 9.7 amu^½ Å in mass-weighted distance, and give 0.95 eV to phonons, so the emission peaks at 1.85 eV. Of that relaxation, 0.14 eV is the correction for the cell's size, mostly for the ions' polarisation beyond it. The motion and its forces are only those within the cell. By the forces that set off that motion, the phonons' mean energy is 56 meV, and so the Huang–Rhys factor is 17. That makes the band 0.54 eV wide at half its height in the cold, and 0.61 eV at 300 K. The two states' parabolas cross 0.91 eV up, which is the classical barrier to capture without light. Any error in HSE06's gap passes into these energies.", "At a charge of +1, r²SCAN's own state would be stable. It is left out, since this method can't put a further hole's energy on the same footing as the trapped first one's, so the defect may well turn positive.", "These further numbers aren't settled. A state at a charge of +1 isn't counted, since this method can't put a further, loosely held hole on the same footing as the trapped first one. If it is counted, then by r²SCAN's own states, at +1, 0 and −1, without the trapped one, (+1/−1) lies 0.80 eV above the valence-band top.", "By this method a hole also traps itself in the perfect crystal, by 0.63 eV, so no more than the rest of its depth binds it to the defect.", "O₂ is taken as no richer than at 1000 K and 1 bar, and all else is at 0 K. With the Fermi level less than 1.02 eV below the conduction-band bottom its energy is below zero, so it would form until it had pushed the Fermi level back."]}, "run_times": {"this_property": ["Our DFT code, r²SCAN single point, 2 runs (48 atoms): 14 s (20 k-points) and 26 s (75 k-points) on 16 vCPUs (Intel Xeon).", "Our DFT code, HSE06 single point with band energies (48 atoms, 12 k-points, bands at 2 k-points): 4.5 min on 32 vCPUs (Intel Xeon).", "Our DFT code, r²SCAN single point with band energies (48 atoms, 45 k-points, bands at 4 k-points): 31 s on 16 vCPUs (Intel Xeon).", "Our DFT code, r²SCAN DFPT Γ-point phonons, permittivity and Born charges with their ground state (48 atoms, 20 k-points, 72-point k-mesh for the field's response in a reduced basis): 1.8 h on 16 vCPUs (Intel Xeon).", "pydefect, finite-size charge corrections, 18 runs: 2 to 5 s each on 4 vCPUs, summing to 50 s.", "Its runs, timed or not, include those on the perfect crystal, and any on an element, but not those behind its hull of competing phases."]}}